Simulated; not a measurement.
{"step": "Mo(HCl)N* → MoN* + HCl*", "face": "β-Mo₂N(001)", "about": "Part of a network of reactions for the thermal atomic layer deposition of Mo2N on itself. The slab was cut from the crystal at rev-vdW-DF2's lattice (a = 4.244, c = 7.987 Å), and is 10.3 Å thick, with its lowest 67% of atoms held and Mo and N outermost. In rev-vdW-DF2 it had the lowest surface energy of 12 endings with the film's own formula, of 8 low-index faces that aren't polar, each in its smallest cell. In rev-vdW-DF2's tests of this slab with Cl, CO and an adatom, a finer k-mesh than the energies' moved an energy of adsorption by up to 0.03 eV (1.3%), a wider cell (where the site was the same) by 0.01 eV (0.4%), and more held layers by 0.01 eV (0.6%), where the percentages are of those energies' mean size. In rev-vdW-DF2 3.5% of the bulk crystal's phonon modes are imaginary, down to 125i cm⁻¹, so it may distort, though this slab didn't. By that functional's static energies this ending would take up more N wherever the film is stable, so a lone fragment here binds to a face that would probably be partly covered. Vibrations are taken on a rigid slab, so by the reduced mass the stretch of a bond to one of its N, other than H's, can be a quarter or more too low. The film is taken to be this form of the crystal, though it may grow in another, or be amorphous.", "method": "Plane-wave PAW DFT in our DFT code. rev-vdW-DF2 made the structures and vibrations, from starts that learned potentials proposed, and r²SCAN+rVV10, optB88-vdW and RPBE are single points on those structures. optB88-vdW is close kin to rev-vdW-DF2, so their agreement shows little, and RPBE has no dispersion, so it binds large fragments too weakly. A star marks what is adsorbed. Each fragment is alone in its cell on a clean face, where a film that grows is crowded and rough. Energies are electronic, with no zero-point energy unless they say so. The slab is Mo72N36, with its lowest 72 atoms held, in a cell of 1.08 nm² by 27.5 Å, with a dipole correction. Its k-mesh is 2×2 shifted for structures and 3×3 shifted for energies, which are extrapolated from a Gaussian smearing of 0.2 eV. Each energy had a search for lower electronic states. rev-vdW-DF2's also tested for a magnet, and the other methods have spin only where it found one. Wavenumbers are with the slab held still, so by the reduced mass the stretch of a bond to one of its atoms is too low, by up to about half where that atom is much the lighter. Reactants and products are each at their lowest found, and apart, from runs that aren't among those timed here. Atoms count as bonded within 1.22 times the sum of their covalent radii plus 0.1 Å, and hollows of different stacking aren't told apart.", "search": "The learned potential PET-MAD began 18 scans and 40 guesses with the bonds half made, and refined the lowest, which it also tried at 24 other places. Another learned potential climbed from 32 copies of the lowest tops. DFT tried 4 of the lowest paths, and a lower one may exist. Moves between sites and conformers are taken to be faster than the step. One calculator jumped between all these structures, which is the likely cause of any warning on its trajectory's energy.", "known_errors": ["Against 15 barriers of small molecules on Ru, Rh, Ir and NiAl, derived from measurements (three are those of functionals that match molecular beams, one of them RPBE), the mean absolute error was 0.41 eV (46% of the mean size) in rev-vdW-DF2, 0.50 (55%) in r²SCAN+rVV10, 0.35 (39%) in optB88-vdW and 0.16 (18%) in RPBE. On average rev-vdW-DF2 put the 7 from the gas 0.56 eV (77%) too low, the 5 splittings on the surface 0.29 eV (31%) too low and the 3 recombinations 0.28 eV (22%) too high. In rev-vdW-DF2, 29 differences between them of over 0.2 eV (0.87 on average) were 58% off, and 86% had the right sign. So rev-vdW-DF2 missed our pass mark (0.2 eV and 25%, with differences under 50% off and 85% right in sign). RPBE met it. Trends between faces are barely tested. No measured case had a halogen, a precursor or a large ligand, or was on Mo or a silicide.", "In all 26 whole reactions that were checked against tabulated enthalpies (of metal halides, carbonyls and RuO₄), all four methods put the way from the gaseous precursor to the film too far uphill, by a mean 1.6 to 1.9 eV a molecule (47% to 57% of the mean size). Their spread doesn't show this error, and how it's shared among the steps is unknown.", "A random 162 steps were searched again on PET-MAD alone, about three times as hard and from another seed. In rev-vdW-DF2 its top was over 0.1 eV lower (about 14% of a typical barrier) in 24, and that much higher in 11. Only 10 of the lower ones were converged saddles that lead to the products, and those were at most 0.5 eV lower.", "As a test of the program alone, VASP made r²SCAN+rVV10 single points on the same structures for 1099 steps of smaller fragments without spin. Its barriers differed from our DFT code's by a mean 0.004 eV (0.6% of their mean size), and by at most 0.03."], "outcome": "The top is a saddle that was converged on DFT's forces, with a negative curvature along its mode. DFT relaxations from its two sides gave the structures before and after it. Those could stop at 0.05 eV/Å, so either may be a shelf and no true minimum.", "top_above_the_reactants_eV": {"rev-vdW-DF2": 0.35, "r²SCAN+rVV10": 0.4, "optB88-vdW": 0.31, "RPBE": 0.41, "range": "0.10 eV, 27% of their mean size (0.09 eV without RPBE)"}, "reaction_energy_eV": {"rev-vdW-DF2": 0.28, "r²SCAN+rVV10": 0.34, "optB88-vdW": 0.24, "RPBE": 0.39, "range": "0.15 eV, 48% of their mean size (0.10 eV without RPBE)", "signs": "agree"}, "rates": {"about": "By transition-state theory, at kT/h over the highest in free energy of the top and the two sides, with no tunnelling, diffusion or count of equivalent paths. Where two fragments meet, a constant is per site, and is to be multiplied by both coverages. The adsorbate's atoms vibrate harmonically on a rigid slab, with imaginary modes and those under 50 cm⁻¹ raised to that, which understates the entropy of what is loosely bound.", "°C": [200, 300, 400], "forward": {"rev-vdW-DF2_zero_point_change_to_the_top_eV": -0.02, "rev-vdW-DF2_prefactor_over_the_top_at_300_°C_per_s": "3.0e+12", "log10_rate_constant_per_s": {"rev-vdW-DF2": [8.9, 9.5, 10.0], "r²SCAN+rVV10": [8.3, 9.1, 9.6], "optB88-vdW": [9.3, 9.9, 10.3], "RPBE": [8.2, 9.0, 9.5], "range": [1.1, 0.9, 0.8], "range_without_RPBE": [1.0, 0.8, 0.7]}}, "backward": {"rev-vdW-DF2_zero_point_change_to_the_top_eV": 0.0, "rev-vdW-DF2_prefactor_over_the_top_at_300_°C_per_s": "8.8e+11", "log10_rate_constant_per_s": {"rev-vdW-DF2": [11.2, 11.3, 11.4], "r²SCAN+rVV10": [11.3, 11.4, 11.5], "optB88-vdW": [11.2, 11.3, 11.4], "RPBE": [11.7, 11.8, 11.8], "range": [0.5, 0.5, 0.4], "range_without_RPBE": [0.1, 0.1, 0.1]}}}, "in_rev-vdW-DF2": {"apart": {"Mo(HCl)N*": "Mo to 4 Mo and 1 N; N to 2 Mo", "MoN*": "Mo to 4 Mo; N to 2 Mo", "HCl*": "Cl to 1 Mo"}, "along_the_path": {"before": {"eV_against_the_top_on_the_structures_mesh": -0.34, "parting_Mo1–Cl2_Å": 2.54, "bonded": "Mo to 4 Mo and 1 N; N to 2 Mo"}, "top": {"eV_against_the_top_on_the_structures_mesh": 0.0, "parting_Mo1–Cl2_Å": 3.21, "bonded": "Mo to 4 Mo; N to 2 Mo"}, "after": {"eV_against_the_top_on_the_structures_mesh": -0.1, "parting_Mo1–Cl2_Å": 4.04, "bonded": "Mo to 4 Mo; Cl to 1 Mo; N to 2 Mo"}}, "at_the_top": {"bonds_to_the_slab_Å": {"Mo1–Mo(s)": [2.43, 2.5, 3.07, 3.17], "N4–Mo(s)": [2.09, 2.11]}, "own_bonds_Å": {"Cl2–H3": 1.32, "Mo1–N4": 1.83}, "bader_charge_e": -0.6, "bader_charges_e": {"Mo1": 0.65, "Cl2": -0.33, "H3": 0.26, "N4": -1.17}, "work_function_eV": {"clean": 4.15, "with_it": 3.68}, "d_band_centre_of_the_bonded_atoms_when_clean_eV": -0.3, "largest_move_of_a_slab_atom_Å": 0.22, "wavenumbers_cm-1": "71i 50 89 115 150 182 285 318 381 427 716 2528", "structure_Å": "Mo1 0.00 0.00 1.48; Cl2 -1.33 -2.68 2.62; H3 -0.76 -3.47 3.51; N4 0.06 1.82 1.32; Mo(s) 1.46 2.27 -0.19; Mo(s) -1.45 -0.65 -0.35; Mo(s) -1.33 2.21 -0.19; Mo(s) 1.71 -0.64 -0.23"}}, "run_times": ["a search for a fragment's poses with the learned potential PET-MAD (112 atoms): 787 s on 16 vCPUs (AMD EPYC).", "a search for a step's saddles with the learned potential PET-MAD (112 atoms): 1,901 s on 16 vCPUs (AMD EPYC).", "rev-vdW-DF2 search for a saddle and its ends in our DFT code, with the learned potential PET-MAD choosing the steps, 2 runs (112 atoms): 1,192 to 3,125 s each on 16 vCPUs (AMD EPYC).", "rev-vdW-DF2 relaxation of a slab in our DFT code (108 atoms): 56 s on 16 vCPUs (AMD EPYC).", "rev-vdW-DF2 single point on a slab in our DFT code, with a search for lower electronic states, 3 runs (108 to 112 atoms): 31 to 1,487 s each on 16 vCPUs (AMD EPYC, Intel Xeon).", "r²SCAN+rVV10 single point on a slab in our DFT code, with a search for lower electronic states, 2 runs (108 to 112 atoms): 227 to 893 s each on 16 vCPUs (AMD EPYC, Intel Xeon).", "optB88-vdW single point on a slab in our DFT code, with a search for lower electronic states, 2 runs (108 to 112 atoms): 82 to 95 s each on 16 vCPUs (AMD EPYC, Intel Xeon).", "RPBE single point on a slab in our DFT code, with a search for lower electronic states, 2 runs (108 to 112 atoms): 102 to 122 s each on 16 vCPUs (Intel Xeon).", "searches for saddles and their ends with a learned potential, and not DFT (112 atoms): 39 s on one shared H100.", "rev-vdW-DF2 force constants of an adsorbate by finite differences in our DFT code (112 atoms): 545 s on 16 vCPUs (AMD EPYC)."]}